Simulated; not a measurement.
{"formula": "KIn5S8", "space_group": "C2/m", "property": "spin–orbit splittings at the band edges", "method": {"name": "r²SCAN with spin–orbit coupling", "program": "dft", "known_error": "In our tests on 11 semiconductors with no atom heavier than tellurium, r²SCAN's split-off energies were typically 5% under the measured ones (in Carrier and Wei, arXiv:cond-mat/0403409), while its gaps are usually too narrow, and its spin splittings have had only one test against measurement (Sakano et al., arXiv:1205.3005)."}, "notes": ["The bands, and so the gap, were made self-consistent with spin–orbit coupling, with no atom moved.", "The crystal has an inversion, which with time reversal keeps every level twofold, so no band's spins are split.", "Coordinates of k are in the reciprocal axes of the conventional cell.", "The remaining notes are on the crystal's structure and ground state.", "The gap in r²SCAN is typically 20 to 30% too narrow, by our tests."], "values": {"r²SCAN_gap_without_the_coupling_eV": 1.92, "r²SCAN_gap_with_the_coupling_eV": 1.92, "valence_top_at": "near k = (1, 0.22, 0)", "conduction_bottom_at": "Γ", "valence_spin_splitting_meV": 0, "valence_spin_splitting_coefficient_α_eV_Å": 0, "conduction_spin_splitting_meV": 0, "conduction_spin_splitting_coefficient_α_eV_Å": 0}, "structure": {"cell": {"a": 19.099, "b": 3.878, "c": 9.316, "beta": 103.46}, "sites": [["K", "2a", 0, 0, 0], ["In", "2d", 0, 0.5, 0.5], ["In", "4i", 0.145, 0, 0.4091], ["In", "4i", 0.2129, 0, 0.8379], ["S", "4i", 0.0857, 0, 0.6241], ["S", "4i", 0.2618, 0, 0.3454], ["S", "4i", 0.3355, 0, 0.0251], ["S", "4i", 0.4315, 0, 0.7159]], "relaxed_in": "r²SCAN", "starting_structure": "a calculated one from the Materials Project"}, "ground_state": {"method": "r²SCAN", "program": "dft", "energy_above_hull_meV_per_atom": 0, "magnetic_order": "none"}, "notes_on_the_results": {"notes": ["Without the coupling, neither edge is a threefold level that lies clear of the other bands, so no split-off energy is given."]}, "run_times": {"this_property": ["r²SCAN+SOC single point with band energies (14 atoms, 36 k-points, with a search for the band edges over many further k-points): 13 s on 16 vCPUs (AMD EPYC)."]}}